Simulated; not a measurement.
{"formula": "Ba2YFe3O8", "space_group": "P4/mmm", "property": "relaxed structure and formation energy", "method": {"name": "r²SCAN+U (U = 2.5 eV on Fe)", "program": "dft", "known_error": "On oxides and halides with a U in our tests, it missed measured formation enthalpies by 0.03 eV per atom and volumes by 1% on average. Its competing phases and elements may have used any of our builds. Put on one zero, their energies agreed within 0.13 meV per atom in nine of ten, but about one magnetic run in fifty ended in another state."}, "notes": ["A learned potential took the relaxation's first steps, and DFT finished it. No distortion of lower symmetry was looked for, except any that an order of spins or orbitals brings, so the crystal may be unstable against one.", "The hull is built from a list of measured and predicted phases of these elements, in the same method. Most of those were relaxed by a learned potential and then loosely by DFT, which in a few left the potential's cell as it was.", "The energies of the metals with a U, and of O₂, F₂ and Cl₂, each have a shift that is fitted to measured formation enthalpies.", "A label such as Fe1 counts that element's sites, in the structure's order.", "The formation energy is relative to bcc Ba, hcp Y (ferromagnetic in r²SCAN, unlike the real metal; the moments lower that metal by about 40 meV per Y atom), Fe's fitted energy and O₂'s fitted energy.", "Our list of phases has no other structure of this formula, so none was compared.", "Its gap is called direct or indirect in the zone of the magnetic cell, which is twice as large as the crystal's primitive cell and folds its bands.", "In our tests on oxides, the gap in r²SCAN with a U missed measured ones by 0.5 eV on average, and was about as often too wide as too narrow.", "r²SCAN+U can choose the wrong magnetic order, or give one to a crystal that really has none."], "values": {"formation_energy_eV_per_atom": -2.565, "energy_above_hull_meV_per_atom": 1, "band_gap_eV": 1.48, "gap_is_direct": false, "least_direct_gap_eV": 1.71, "density_g_per_cm3": 6.0, "volume_Å3_per_atom": 13.02, "magnetic_order": "antiferromagnetic", "kind_of_order_is_decided_in_this_method": true, "net_moment_μB_per_formula_unit": 0.0, "dimensions_of_bonding": 3, "is_polar": false, "nearest_neighbours_Å": {"Fe–O": 1.84, "Y–O": 2.4, "Ba–O": 2.75}, "neighbours": {"Ba": "12 O (4 at 2.75, 4 at 2.79 and 4 at 3.26 Å) [BaO₁₂ cuboctahedron]", "Y": "8 O at 2.40 Å [YO₈ cube]", "Fe1": "6 O (4 at 1.96 and 2 at 2.18 Å) [FeO₆ octahedron, uneven bonds]", "Fe2": "5 O (1 at 1.84 and 4 at 2.03 Å) [FeO₅ square pyramid]", "O1": "2 Fe at 1.96 Å (180° apart) and 4 Ba at 2.75 Å", "O2": "2 Fe at 1.84 and 2.18 Å (180° apart) and 4 Ba at 2.79 Å", "O3": "2 Fe at 2.03 Å (151° apart), 2 Y at 2.40 Å and 2 Ba at 3.26 Å"}, "shortest_distances_of_other_pairs_Å": {"Y–Fe": 3.36, "Ba–Fe": 3.38, "Fe–Fe": 3.79, "Ba–Ba": 3.84, "Y–Y": 3.92, "Ba–Y": 4.0}, "lowest_mixture_of_other_formulas": [{"formula": "BaFe2O4", "space_group": "Cmc2_1", "share_of_atoms": 0.5, "formation_energy_eV_per_atom": -2.172, "structure_is_from": "the Materials Project"}, {"formula": "BaYFeO4", "space_group": "Pnma", "share_of_atoms": 0.5, "formation_energy_eV_per_atom": -2.96, "structure_is_from": "the Materials Project"}], "energy_above_that_mixture_meV_per_atom": 1}, "structure": {"cell": {"a": 3.924, "c": 11.835}, "sites": [["Ba", "2g", 0, 0, 0.3376], ["Y", "1a", 0, 0, 0], ["Fe", "1d", 0.5, 0.5, 0.5], ["Fe", "2h", 0.5, 0.5, 0.1599], ["O", "2e", 0, 0.5, 0.5], ["O", "2h", 0.5, 0.5, 0.3156], ["O", "4i", 0, 0.5, 0.1173]], "relaxed_in": "r²SCAN+U (U = 2.5 eV on Fe)", "before_relaxation": {"source": "a calculated one from the Materials Project", "space_group": "P4/mmm", "cell": {"a": 3.969, "c": 12.093}, "sites": [["Ba", "2g", 0, 0, 0.3376], ["Y", "1a", 0, 0, 0], ["Fe", "1d", 0.5, 0.5, 0.5], ["Fe", "2h", 0.5, 0.5, 0.1605], ["O", "2e", 0, 0.5, 0.5], ["O", "2h", 0.5, 0.5, 0.3154], ["O", "4i", 0, 0.5, 0.1163]]}}, "measured": ["The measured Néel temperature is 660 K (quoted by de Irujo-Labalde et al., Inorganic Chemistry, 2021)."], "notes_on_the_results": {"notes": ["Through its 12 O, Ba shares faces with 5 Ba, 1 Y and 8 Fe, and corners with 8 Ba and 4 Y. Through its 8 O, Y shares faces with 2 Ba, edges with 4 Y and 8 Fe, and corners with 8 Ba. Through its 6 O, Fe1 shares faces with 8 Ba, and corners with 6 Fe (Fe–O–Fe 180°). Through its 5 O, Fe2 shares faces with 4 Ba, edges with 4 Y, and corners with 5 Fe (Fe–O–Fe 151 to 180°).", "The relaxed crystal is itself among the listed phases, one from the Materials Project, and the Materials Project or the COD lists a sample in its space group.", "Occupations of the d shells' natural orbitals, out of 1 for each spin, with U = 2.5 eV on Fe: Fe1, majority 1.00 × 3, 0.98 × 2 and minority 0.31, 0.23, 0.13, 0.11 × 2; Fe2, majority 1.00 × 3, 0.99, 0.98 and minority 0.26 × 2, 0.17 × 2, 0.08."]}, "run_times": {"relaxation_and_ground_state": ["r²SCAN+U single point, 7 runs (14 atoms): from 9 s (144 k-points, light settings) to 17 s (144 k-points, spin-polarised, light settings) on 4 vCPUs (AMD EPYC), summing to 85 s.", "r²SCAN+U single point, 12 runs (spin-polarised): from 7 s (28 atoms, 72 k-points, light settings) to 18 s (28 atoms, 100 k-points) on 16 vCPUs (AMD EPYC), summing to 2.7 min.", "r²SCAN+U search for the lowest filling of the orbitals (14 atoms, 16 k-points, spin-polarised, light settings): 20 s on 4 vCPUs (AMD EPYC).", "r²SCAN+U relaxation, 2 runs (spin-polarised, 6 steps): 12 s (14 atoms, 196 k-points) and 12 s (28 atoms, 25 k-points) on 16 vCPUs (AMD EPYC).", "r²SCAN+U single point with band energies, 2 runs (28 atoms, 100 k-points, spin-polarised): 19 s (bands at 15 k-points) and 24 s (bands at 32 k-points) on 16 vCPUs (AMD EPYC).", "Together these used 68 vCPU-minutes."]}}